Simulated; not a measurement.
{"formula": "VIr", "space_group": "Cmmm", "property": "relaxed structure and formation energy", "method": {"name": "r²SCAN", "program": "dft", "known_error": "On magnetic metals in our tests, it missed measured formation enthalpies by 0.08 eV per atom and volumes by 2% on average. Its competing phases and elements may have used any of our builds. Put on one zero, their energies agreed within 0.13 meV per atom in nine of ten, but about one magnetic run in fifty ended in another state."}, "notes": ["A learned potential took the relaxation's first steps, and DFT finished it. No distortion of lower symmetry was looked for, except any that an order of spins or orbitals brings, so the crystal may be unstable against one.", "The values with spin–orbit coupling rest on a further run, with no atom moved and the spins started along c. All the others leave it out.", "The hull is built from a list of measured and predicted phases of these elements, in the same method. Most of those were relaxed by a learned potential and then loosely by DFT, which in a few left the potential's cell as it was.", "In our tests the cohesive energies of 22 transition metals missed by 0.4 eV per atom on average, and a compound carries its elements' errors in proportion.", "The states at the Fermi level are averaged over about 0.1 eV.", "A label such as V1 counts that element's sites, in the structure's order.", "A crystal with this formula and space group has been made, but this one began from another, predicted structure, and needn't have the same arrangement of atoms.", "The formation energy is relative to bcc V and fcc Ir."], "caution": "Some of these results are doubtful; see the notes after them.", "structure": {"cell": {"a": 7.037, "b": 11.211, "c": 2.776}, "sites": [["V", "2a", 0, 0, 0], ["V", "2b", 0.5, 0, 0], ["V", "4i", 0, 0.2241, 0], ["Ir", "8q", 0.2278, 0.372, 0.5]], "relaxed_in": "r²SCAN", "before_relaxation": {"source": "a calculated one from the Materials Project", "space_group": "Cmmm", "cell": {"a": 7.02, "b": 11.26, "c": 2.781}, "sites": [["V", "2a", 0, 0, 0], ["V", "2b", 0.5, 0, 0], ["V", "4i", 0, 0.2229, 0], ["Ir", "8q", 0.2255, 0.3716, 0.5]]}}, "values": {"formation_energy_eV_per_atom": -0.586, "energy_above_hull_meV_per_atom": 20, "cohesive_energy_eV_per_atom": 6.48, "band_gap_eV": 0.0, "states_at_fermi_level_per_eV_per_atom": 0.35, "unenhanced_sommerfeld_coefficient_mJ_per_K2_per_mol_of_atoms": 0.84, "density_g_per_cm3": 14.75, "volume_Å3_per_atom": 13.69, "magnetic_order": "antiferromagnetic", "kind_of_order_is_decided_in_this_method": true, "net_moment_μB_per_formula_unit": 0.0, "formation_energy_with_spin_orbit_eV_per_atom": -0.582, "band_gap_with_spin_orbit_eV": 0.0, "states_at_fermi_level_with_spin_orbit_per_eV_per_atom": 0.41, "dimensions_of_bonding": 3, "is_polar": false, "nearest_neighbours_Å": {"V–V": 2.51, "V–Ir": 2.56}, "neighbours": {"V1": "4 V (2 at 2.51 and 2 at 2.78 Å) and 8 Ir at 2.77 Å [cuboctahedron]", "V2": "8 Ir at 2.56 Å and 4 V (2 at 2.78 and 2 at 3.09 Å)", "V3": "4 V (1 at 2.51, 2 at 2.78 and 1 at 3.09 Å) and 8 Ir (4 at 2.60 and 4 at 2.69 Å) [cuboctahedron]", "Ir": "8 V at 2.56 to 2.77 Å and 4 Ir (1 at 2.75, 2 at 2.78 and 1 at 2.87 Å)"}, "lowest_mixture_of_other_formulas": [{"formula": "V3Ir", "space_group": "Pm-3n", "share_of_atoms": 0.5, "formation_energy_eV_per_atom": -0.563, "structure_is_from": "the Materials Project"}, {"formula": "VIr3", "space_group": "P6_3/mmc", "share_of_atoms": 0.5, "formation_energy_eV_per_atom": -0.554, "structure_is_from": "the Materials Project"}], "energy_above_that_mixture_meV_per_atom": -27}, "measured": ["Measured on VIr (P4/mmm): volume 14.00 Å³/atom (diffraction)."], "notes_on_the_results": {"notes": ["The crystal lies 20 meV per atom above another structure of this formula, a measured one (COD 2310206) in space group Cmmm too but with its atoms arranged differently. That structure has a formation energy of −0.605 eV per atom and 13.6 Å³ per atom, and is listed with 4 atoms in its primitive cell. On its own mesh of k-points, that structure's gap is zero in r²SCAN.", "The VIr₃ in the mixture lies 19 meV per atom below a measured form, which is in space group Pm-3m (COD 1538096).", "DFT often gives a metal weak moments that the real one lacks, so this one's may not be real.", "In its magnetic order, a distortion shifts atoms by up to 0.02 Å, which is averaged out in the structure that is given."]}, "run_times": {"relaxation_and_ground_state": ["The learned potential PET-OMat, first guess at the structure, which DFT may not use (8 atoms): 8 s on 4 vCPUs (AMD EPYC).", "r²SCAN single point, 10 runs (8 atoms): from 6 s (420 k-points, light settings) to 44 s (480 k-points, spin-polarised, light settings) on 4 vCPUs, summing to 3.1 min.", "r²SCAN single point, 11 runs (spin-polarised): from 5 s (8 atoms, 640 k-points, light settings) to 59 s (32 atoms, 256 k-points) on 16 vCPUs, summing to 4.3 min.", "r²SCAN relaxation, 6 runs: from 8 s (8 atoms, 1,024 k-points, 5 steps) to 58 s (32 atoms, 96 k-points, spin-polarised, 6 steps) on 16 vCPUs, summing to 3.1 min.", "r²SCAN single point, 4 runs (16 atoms, spin-polarised, light settings): from 26 s (216 k-points) to 48 s (240 k-points) on 16 vCPUs, summing to 2.1 min.", "r²SCAN single point with band energies (32 atoms, 256 k-points, bands at 108 k-points, spin-polarised): 77 s on 16 vCPUs (AMD EPYC).", "r²SCAN single point with density of states (32 atoms, 45 k-points, 360-point k-mesh for the density of states, spin-polarised): 80 s on 16 vCPUs (Intel Xeon).", "r²SCAN+SOC single point with density of states (32 atoms, 45 k-points, 360-point k-mesh for the density of states): 7.5 min on 16 vCPUs (Intel Xeon).", "Together these used 5.5 vCPU-hours."]}}